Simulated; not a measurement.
{"formula": "BaMnO(BO3)", "space_group": "Pnma", "property": "refractive index and optical absorption", "method": {"name": "r²SCAN+U by independent particles, moved to HSE06's gap, without excitons, local fields, phonons or spin–orbit coupling", "program": "dft", "known_error": "We have no test on magnets, and in our tests on 54 other crystals with direct gaps over 1.2 eV, it missed the refractive index measured below the gap by 3% on average."}, "notes": ["In a magnet one shift for all transitions is crude, and those within an ion's own shell, which colour many such crystals, are missing.", "The onsets share the error of HSE06's gap. In our tests on 44 magnetic insulators of 3d metals, HSE06 missed the measured gap, mostly an edge of absorption, by 0.7 eV on average, and was usually too wide.", "The remaining notes are on the crystal's structure and ground state.", "In our tests on oxides, the gap in r²SCAN with a U missed measured ones by 0.5 eV on average, and was about as often too wide as too narrow.", "r²SCAN+U can choose the wrong magnetic order, or give one to a crystal that really has none."], "caution": "The crystal's structure or ground state is in some doubt; see the notes after the results.", "values": {"refractive_index_at_long_wavelengths": 1.9, "electronic_permittivity": 3.6, "refractive_index_at_589_nm": 1.94, "refractive_index_at_589_nm_by_polarisation": {"along a": 1.85, "along b": 2.0, "along c": 1.97}, "birefringence_at_long_wavelengths": 0.127, "birefringence_at_589_nm": 0.148, "abbe_number": 27, "onset_of_direct_absorption_at_1_per_μm_eV": 3.77, "onset_above_band_gap_eV": 0.33, "onset_of_direct_absorption_at_10_per_μm_eV": 4.18, "direct_absorption_at_589_nm_per_μm": 0, "efficiency_of_an_ideal_solar_cell_0.5_μm_thick_by_direct_absorption_percent": 0.5}, "structure": {"cell": {"a": 6.45, "b": 6.137, "c": 9.028}, "sites": [["Ba", "4c", 0.0111, 0.25, 0.3693], ["Mn", "4a", 0, 0, 0], ["B", "4c", 0.2876, 0.25, 0.7414], ["O", "4c", 0.2477, 0.25, 0.8909], ["O", "4c", 0.406, 0.25, 0.4035], ["O", "8d", 0.1924, 0.5532, 0.1666]], "relaxed_in": "r²SCAN+U (U = 1.7 eV on Mn)", "starting_structure": "a guess, made by putting other elements into another crystal's structure, and relaxing or resizing it with learned potentials"}, "ground_state": {"method": "r²SCAN+U", "program": "dft", "energy_above_hull_meV_per_atom": 0, "magnetic_order": "ferromagnetic", "kind_of_order_is_decided_in_this_method": false}, "notes_on_the_results": {"notes": ["Every transition is moved up by 1.46 eV, which makes the least direct gap 3.43 eV, as in HSE06. That is also its band gap.", "The transition across r²SCAN+U's least direct gap, at Γ, is forbidden or nearly so: its Kane energy 2|p|²/m is under 0.01 eV. The first transition at that point whose mean Kane energy is 1 eV or more lies 2.61 eV higher.", "Direct absorption that is under 1 per μm, but can still matter in a thick piece, begins at the least direct gap of 3.43 eV.", "Some polarisation reaches 1 per μm at 3.72 eV, and at 3.88 eV all of them do, a spread of 0.15 eV. By axis, it is first reached at 3.88 eV along a, 3.72 eV along b and 3.75 eV along c.", "Up to 10 eV, the mean ε₂, smoothed, has peaks of 0.94 at 4.3 eV, 2.1 at 4.8 eV, 2.9 at 7.3 eV and 2.6 at 8.4 eV.", "The remaining notes are on the crystal's structure and ground state.", "The magnetic order is undecided, since the lowest states are too close to rank with confidence.", "The gap depends on the order: in r²SCAN+U and on the same k-points, another state, with opposed spins and no net moment, has a gap that is 0.19 eV wider."]}, "run_times": {"this_property": ["HSE06 single point with band energies (28 atoms, 24 k-points, bands at 4 k-points, spin-polarised): 78 s on 16 vCPUs (AMD EPYC).", "r²SCAN+U single point with independent-particle optics, 2 runs (28 atoms, 96 k-points, spin-polarised): 55 s (1 k-point for the optics, 79 empty bands) and 20 min (119 empty bands) on 16 vCPUs (AMD EPYC).", "Together these used 5.8 vCPU-hours."]}}